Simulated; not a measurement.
{"formula": "C10H6Cl2O2", "space_group": "P2_12_12_1", "property": "relaxed structure and formation energy", "method": {"name": "r²SCAN+rVV10", "program": "dft", "known_error": "On molecular and organic crystals with hydrogen in our tests, none with a Hubbard U, it put 14 formation energies 0.1 eV per atom below their measured enthalpies, and made volumes 5% too small, on average. Its competing phases and elements may have used any of our builds. Put on one zero, their energies agreed within 0.13 meV per atom in nine of ten, but about one magnetic run in fifty ended in another state."}, "notes": ["The hull is built from a list of measured and predicted phases of these elements, in the same method. Most of those were relaxed by a learned potential and then loosely by DFT, which in a few left the potential's cell as it was.", "The formation energy leaves out zero-point energy, which matters with so much hydrogen.", "The cohesive energy is relative to free atoms, and not to free molecules.", "An organic compound can lie far above the hull and still keep, since its bonds change only over high barriers.", "The groups are judged by their atoms' distances, and leave out bonds to metals.", "A label such as C1 counts that element's sites, in the structure's order.", "The formation energy is relative to graphite, H₂ molecules, O₂ molecules and Cl₂ molecules.", "Our list of phases has no other structure of this formula, so none was compared.", "In a crystal of molecules, the gap in r²SCAN+rVV10 was typically 35 to 45% narrower than by G₀W₀ in our tests."], "structure": {"cell": {"a": 4.942, "b": 11.243, "c": 15.328}, "sites": [["C", "4a", 0.0273, 0.2419, 0.1842], ["C", "4a", 0.0422, 0.2561, 0.2731], ["C", "4a", 0.0669, 0.5721, 0.9388], ["C", "4a", 0.0874, 0.6021, 0.7569], ["C", "4a", 0.1051, 0.0256, 0.7045], ["C", "4a", 0.1162, 0.0114, 0.6154], ["C", "4a", 0.1063, 0.619, 0.6655], ["C", "4a", 0.2066, 0.3054, 0.129], ["C", "4a", 0.2303, 0.3342, 0.3126], ["C", "4a", 0.245, 0.3519, 0.4036], ["H", "4a", 0.0274, 0.2484, 0.0254], ["H", "4a", 0.0611, 0.5583, 1.0087], ["H", "4a", 0.1041, 0.305, 0.4455], ["H", "4a", 0.2476, 0.9796, 0.7463], ["H", "4a", 0.2331, 0.3704, 0.817], ["H", "4a", 0.2681, 0.9538, 0.5871], ["O", "4a", 0.1471, 0.6701, 0.3578], ["O", "4a", 0.1939, 0.2898, 0.0418], ["Cl", "4a", 0.1068, 0.0425, 0.9044], ["Cl", "4a", 0.1809, 0.6734, 0.1646]], "relaxed_in": "r²SCAN+rVV10", "before_relaxation": {"source": "a measured one from the Crystallography Open Database", "space_group": "P2_12_12_1", "cell": {"a": 5.004, "b": 11.589, "c": 15.546}, "sites": [["C", "4a", 0.0348, 0.2401, 0.1839], ["C", "4a", 0.0504, 0.2534, 0.2716], ["C", "4a", 0.0719, 0.5785, 0.935], ["C", "4a", 0.0913, 0.6058, 0.7565], ["C", "4a", 0.0952, 0.03, 0.7057], ["C", "4a", 0.1056, 0.0166, 0.6173], ["C", "4a", 0.1113, 0.622, 0.6655], ["C", "4a", 0.2096, 0.3036, 0.1298], ["C", "4a", 0.2321, 0.33, 0.3102], ["C", "4a", 0.2482, 0.3463, 0.401], ["H", "4a", 0.0274, 0.2522, 0.0221], ["H", "4a", 0.066, 0.5671, 0.9987], ["H", "4a", 0.1263, 0.3021, 0.44], ["H", "4a", 0.221, 0.9855, 0.7431], ["H", "4a", 0.2296, 0.3699, 0.8207], ["H", "4a", 0.2391, 0.9631, 0.5909], ["O", "4a", 0.1352, 0.6692, 0.358], ["O", "4a", 0.1964, 0.2886, 0.0432], ["Cl", "4a", 0.0984, 0.0459, 0.9028], ["Cl", "4a", 0.1663, 0.6709, 0.1671]]}}, "values": {"formation_energy_eV_per_atom": -0.233, "energy_above_hull_meV_per_atom": 251, "cohesive_energy_eV_per_atom": 5.2, "band_gap_eV": 2.77, "gap_is_direct": true, "least_direct_gap_eV": 2.77, "density_g_per_cm3": 1.79, "volume_Å3_per_atom": 10.65, "magnetic_order": "none", "covalent_groups_of_non_metals_per_formula_unit": {"C10H6Cl2O2": 1}, "dimensions_of_bonding": 0, "is_polar": false, "nearest_neighbours_Å": {"H–O": 0.97, "C–H": 1.08, "C–O": 1.35, "C–C": 1.37, "C–Cl": 1.73}, "neighbours": {"C1 and C8": "1 O at 1.35 Å and 2 C at 1.37 to 1.42 Å", "C2 and C7": "2 C at 1.37 to 1.42 Å (122° apart) and 1 Cl at 1.73 Å", "C3, C5, C6 and C10": "1 H at 1.08 Å and 2 C at 1.37 to 1.41 Å (C–C–C 120 to 121°)", "C4 and C9": "3 C at 1.41 to 1.43 Å", "H1": "1 O at 0.98 Å, facing 1 O at 1.99 Å (O–H···O 159°)", "H2, H3, H4 and H6": "1 C at 1.08 Å", "H5": "1 O at 0.97 Å, facing 1 Cl at 2.42 Å (O–H···Cl 115°)", "O1 and O2": "1 H at 0.97 to 0.98 Å and 1 C at 1.35 Å", "Cl1 and Cl2": "1 C at 1.73 Å"}, "lowest_mixture_of_other_formulas": [{"formula": "(H3O)Cl", "space_group": "R3m", "share_of_atoms": 0.5, "formation_energy_eV_per_atom": -0.969, "structure_is_from": "the Materials Project"}, {"formula": "C", "share_of_atoms": 0.5}], "energy_above_that_mixture_meV_per_atom": 251}, "measured": ["Measured at 294 K: a = 5.004 Å, b = 11.589 Å and c = 15.546 Å (Ahn et al., Acta Crystallographica E, 2009; COD 2221208). The relaxed volume is 5.5% smaller. In the measured cell, the relaxed fractional coordinates put every atom but H within 0.10 Å of its measured place, and every H within 0.19 Å. A measured place of H is often rough, above all where it was found with X-rays, which hardly see H and put it too near the atom that it is bonded to."], "notes_on_the_results": {"notes": ["DFT reaches this structure both by itself and after a learned potential has taken the relaxation's first steps. No distortion of lower symmetry was looked for, except any that an order of spins or orbitals brings, so the crystal may be unstable against one.", "Its volume ends 6% smaller than in the measured structure from which it began. The calculation leaves out thermal and zero-point expansion.", "The strongest bonds, judged by their lengths, form separate C₁₀H₆O₂Cl₂ groups, and the shortest contact between those is H–O at 1.99 Å. Between atoms other than H it is O–O at 2.92 Å.", "No moments survive from a start with parallel spins.", "The band gap is direct, at Γ."]}, "run_times": {"relaxation_and_ground_state": ["The learned potential PET-MAD, first guess at the structure, which DFT may not use (80 atoms): 26 s on 4 vCPUs (Intel Xeon).", "r²SCAN+rVV10 single point, 2 runs (80 atoms, 12 k-points, spin-polarised): 34 to 40 s each on 16 vCPUs (Intel Xeon).", "r²SCAN+rVV10 relaxation, 4 runs (80 atoms): from 13 s (8 k-points, 3 steps) to 46 s (48 k-points, 2 steps) on 16 vCPUs, summing to 1.9 min.", "r²SCAN+rVV10 single point with band energies, 2 runs (80 atoms, 12 k-points): 11 s (bands at 4 k-points) and 41 s (bands at 36 k-points) on 16 vCPUs.", "Together these used 66 vCPU-minutes."]}}